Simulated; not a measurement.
{"formula": "NaBa4Al2B8O18Cl3", "space_group": "P4_2nm", "property": "Bader charges", "method": {"name": "r²SCAN, with Bader's analysis of the density", "program": "our DFT code", "known_error": "In our tests on over 100 crystals, our DFT code's and VASP's mean charges of an element differed by 0.01 e in the median, and by about 0.3 e at most, in perchlorates, where our DFT code's match a calculation with all the electrons."}, "notes": ["A Bader charge is not an oxidation state: in a salt it's usually smaller, and in an alloy it also counts how the atoms share the space.", "Our own script averages the atoms' charges, and gives any maximum of the density on a bond between two like atoms of a non-metal or metalloid to those atoms.", "The remaining notes are on the crystal's structure and ground state.", "The gap in r²SCAN is typically 20 to 30% too narrow, by our tests."], "structure": {"cell": {"a": 12.113, "c": 6.845}, "sites": [["Na", "2a", 0, 0, 0.0013], ["Ba", "8d", 0.0196, 0.2787, 0.3283], ["Al", "4c", 0.2053, 0.2053, 0.8214], ["B", "4c", 0.2701, 0.2701, 0.1941], ["B", "4c", 0.3189, 0.3189, 0.5262], ["B", "8d", 0.0312, 0.768, 0.7897], ["O", "4c", 0.2008, 0.2008, 0.0779], ["O", "4c", 0.2497, 0.2497, 0.4027], ["O", "4c", 0.3013, 0.3013, 0.7303], ["O", "8d", 0.0598, 0.801, 0.9764], ["O", "8d", 0.0749, 0.2406, 0.731], ["O", "8d", 0.1116, 0.7463, 0.6534], ["Cl", "2a", 0, 0, 0.3895], ["Cl", "4b", 0, 0.5, 0.06]], "relaxed_in": "r²SCAN", "starting_structure": "a measured one from the Crystallography Open Database"}, "values": {"mean_charges_e": {"Na": 0.9, "Ba": 1.67, "Al": 2.58, "B": 2.42, "O": -1.65, "Cl": -0.82}, "mean_basin_volumes_Å3": {"Na": 9.8, "Ba": 24.9, "Al": 3.5, "B": 1.4, "O": 15.3, "Cl": 32.4}}, "ground_state": {"method": "r²SCAN", "program": "our DFT code", "energy_above_hull_meV_per_atom": 0, "magnetic_order": "none"}, "run_times": {"this_property": ["Our DFT code, r²SCAN single point with Bader charges (72 atoms, 54 k-points): 79 s on 16 vCPUs (AMD EPYC)."]}}